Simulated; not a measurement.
{"formula": "AlF3", "space_group": "Pm-3m", "property": "large polarons", "method": {"name": "r²SCAN, by Fröhlich's model and Feynman's solution of it, from the band masses, the Born charges and the vibrations at Γ", "program": "dft", "known_error": "In our tests on six simple semiconductors and halides, the electrons' coupling lay within 20% of the value that follows from measurements in five (listed by Devreese, arXiv:cond-mat/0004497) and was half of it in CuCl (whose measured phonon we took from memory), and holes, edges of d or f bands and compounds of Pb, Bi or Po weren't tested."}, "notes": ["Masses are in electron masses, at the polar phonons' energy from each band edge, and α is the Fröhlich coupling. The model leaves out short-range forces, which can trap a carrier whatever its α.", "The remaining notes are on the crystal's structure and ground state.", "A real form can lie above another if it is made at high pressure or temperature. DFT can also misrank two forms, as r²SCAN puts rutile above anatase, and hcp Co above bcc.", "The gap of a halide in r²SCAN is typically 25 to 35% too narrow, by our tests."], "caution": "Some of these results are doubtful; see the notes after them.", "structure": {"cell": {"a": 3.596}, "sites": [["Al", "1a", 0, 0, 0], ["F", "3d", 0.5, 0, 0]], "relaxed_in": "r²SCAN", "starting_structure": "a calculated one from the Materials Project"}, "values": {"electron_frohlich_coupling": 3.21, "electron_polaron_binding_meV": 269, "electron_polaron_mass_m_e": 1.1, "hole_frohlich_coupling": 7.89, "hole_polaron_binding_meV": null, "hole_polaron_mass_m_e": null, "mean_longitudinal_polar_phonon_meV": 80}, "ground_state": {"method": "r²SCAN", "program": "dft", "energy_above_hull_meV_per_atom": 10, "magnetic_order": "none"}, "notes_on_the_results": {"notes": ["ε∞ is 1.85 and ε₀ is 4.61, and 1/ε∞ − 1/ε₀, as a mean over directions, is 0.323. The longitudinal polar modes that screen most lie between 53 and 101 meV.", "Electrons, at Γ: the conductivity mass is 0.57, and α uses ⟨√m⟩² = 0.57. Summed over the polar modes, α is 3.21, and with a mean phonon of 80 meV the length √(ħ/2mω) is 9.1 Å. The polaron is bound by 269 meV, and its mass is 1.1.", "Holes, at R: the conductivity mass is 2.8, and α uses ⟨√m⟩² = 3.4, over 3 bands. Summed over the polar modes, α is 7.89, and with a mean phonon of 80 meV the length √(ħ/2mω) is 3.7 Å. The polaron is bound by 762 meV, and its mass is 130. The bands' mixing, which is left out, would make the polaron heavier. By direction and band, the masses run from about 1.5 to 52 or more, so one mass stands for them only roughly. The polaron's binding and mass count as no value, since so strongly coupled a carrier may well trap itself and hop, which a large polaron's model doesn't describe.", "The remaining notes are on the crystal's structure and ground state.", "The crystal's relaxation began in space group P321 with 12 atoms in the primitive cell, and ended within 0.03 Å of the higher symmetry of space group Pm-3m.", "The crystal lies 10 meV per atom above another structure of this formula, a measured one (COD 1000467) in space group R-3c."]}, "run_times": {"this_property": ["r²SCAN DFPT Γ-point phonons, permittivity and Born charges with their ground state (4 atoms, 256 k-points, 256-point k-mesh for the density and further k-points of its own for the field's response): 6 s on 4 vCPUs (AMD EPYC).", "r²SCAN single point with band energies, 2 runs (4 atoms, 256 k-points, bands at 56 k-points): 3 s each on 4 vCPUs (AMD EPYC).", "Together these used 48 vCPU-seconds."]}}